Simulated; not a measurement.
{"formula": "SrCeI4", "space_group": "C2/c", "property": "magnetic ground state among collinear orders", "method": {"name": "r²SCAN", "program": "dft", "known_error": "On compounds of Ce, Yb and the actinides in our tests, it told rightly whether a magnet has a net moment or is an antiferromagnet in 29 of 41, and gave moments to 30 of 43 that have no magnetic order. Its competing phases and elements may have used any of our builds. Put on one zero, their energies agreed within 0.13 meV per atom in nine of ten, but about one magnetic run in fifty ended in another state."}, "notes": ["The moments are spins alone, and a site's is that within a sphere whose radius is about 0.4 of its atom's shortest bond.", "The values with spin–orbit coupling rest on a further run, with no atom moved and the spins started along c. All the others leave it out. A small change in Ce's spin doesn't show that the coupling matters little.", "r²SCAN leaves the 4f electron of trivalent Ce at the Fermi level, which can make an insulator a metal. A partly filled 4f shell has several states in r²SCAN, and a calculation can end in one that is up to 0.1 eV per atom above the lowest.", "Without a U, r²SCAN can turn an insulating oxide or halide with moments into a metal.", "r²SCAN can give a metal moments that are too large, or that the real one lacks, and can choose the wrong order.", "The moment on Ce is the spin alone, without the orbital moment, which opposes the spin and is usually larger."], "caution": "Some of these results are doubtful; see the notes after them.", "structure": {"cell": {"a": 10.354, "b": 15.004, "c": 7.539, "beta": 124.72}, "sites": [["Sr", "4e", 0, 0.1356, 0.25], ["Ce", "4e", 0, 0.5014, 0.25], ["I", "8f", 0.1233, 0.3224, 0.5883], ["I", "8f", 0.1943, 0.0614, 0.7612]], "relaxed_in": "r²SCAN", "starting_structure": "a measured one from the Crystallography Open Database"}, "values": {"magnetic_order": "antiferromagnetic", "kind_of_order_is_decided_in_this_method": true, "net_moment_μB_per_formula_unit": 0.0, "site_moments_μB": {"Ce": [1.43, -1.43]}, "with_spin_orbit": {"sizes_of_spin_moments_μB": {"Ce": 1.41}}, "without_it_on_the_same_k_points": {"sizes_of_spin_moments_μB": {"Ce": 1.43}}, "list_of_orders": [{"order": "spins opposed in none of the Ce–Ce pairs at 3.81 Å and half at 8.61 Å", "energy_meV_per_magnetic_atom": -4.5}, {"order": "parallel spins", "energy_meV_per_magnetic_atom": 0}, {"order": "spins opposed in none of the Ce–Ce pairs at 3.81 Å and all at 8.61 Å", "energy_meV_per_magnetic_atom": 0.4}, {"order": "spins opposed in half of the Ce–Ce pairs at 3.81 Å and all at 8.61 Å", "energy_meV_per_magnetic_atom": 1.8}, {"order": "the ground state's order (spins opposed in half of the Ce–Ce pairs at 3.81 Å and half at 8.61 Å)", "energy_meV_per_magnetic_atom": 1.9}, {"order": "spins opposed in all of the Ce–Ce pairs at 3.81 Å and half at 8.61 Å", "energy_meV_per_magnetic_atom": 42}]}, "ground_state": {"method": "r²SCAN", "program": "dft", "energy_above_hull_meV_per_atom": 0}, "notes_on_the_results": {"notes": ["By their coarse meshes of k-points, the list's energies can be several meV off.", "Spins are opposed in half of the Ce–Ce pairs at 3.77 Å.", "This is the lowest state found from ten collinear starts. The list's distances and energies, per Ce, are from rougher runs with fewer k-points, on the structure relaxed from parallel spins. With the two compared states relaxed and with the full k-points, this state lies 4.1 meV per Ce below parallel spins. The order that is lowest in the list ends 0.4 meV per Ce above this one. The list leaves out further states, from +1.9 up.", "In its magnetic order, a distortion shifts atoms by up to 0.01 Å, which is averaged out in the structure that is given."]}}